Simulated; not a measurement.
{"formula": "ZrTiI6", "space_group": "C2/m", "property": "magnetic ordering temperature, exchange couplings and magnons", "method": {"name": "r²SCAN+U+rVV10 (U = 1.4 eV on Ti) fit to collinear orders' energies, with a classical Monte Carlo", "program": "The DFT code and UppASD 6.0.2", "known_error": "On oxides and fluorides with a U it was mostly too low, and came within a quarter of the measured ordering temperature for 7 of 9 in our first test but only 1 of 11 in a second, where it gave 0.1 to 2 times the measured one, and it was far too high for a ferromagnetic iodide."}, "notes": ["The couplings are from the energies of collinear orders, with the relaxed crystal held. 10 runs were made, in cells of up to 32 atoms. The k-meshes have 8 to 16 points.", "The Curie–Weiss temperature is much rougher than an ordering temperature, and can have the wrong sign where couplings compete.", "A coupling's neighbours are the number of such pairs that an atom of its first site has, on average.", "With the same couplings, quantum spins S would have mean-field and Curie–Weiss temperatures (S + 1)/S times as large as these classical ones.", "With a U the couplings and magnons may still be too strong. Classical spins order too low, which can hide that in the temperature.", "The values leave out spin–orbit coupling.", "The remaining notes are on the crystal's structure and ground state.", "In our tests on five chlorides and bromides, the gap in r²SCAN with a U was up to 1.5 eV too narrow.", "r²SCAN+U+rVV10 can choose the wrong magnetic order, or give one to a crystal that really has none.", "With a U, an order of the d orbitals can distort a crystal far more than it really does."], "caution": "Some of these results are doubtful; see the notes after them.", "values": {"neel_temperature_K": null, "mean_field_temperature_K": 203, "curie_weiss_temperature_K": -203, "model_keeps_the_order": true, "magnon_bandwidth_meV": 52, "fastest_magnon_speed_km_per_s": 54, "mean_spins_with_what_they_induce_μB": {"Ti": 2.0}, "chief_couplings": [{"pair": "Ti–Ti", "distance_Å": 6.77, "neighbours": 2, "spins": "opposed", "J_meV": -26.2}]}, "structure": {"cell": {"a": 7.219, "b": 12.503, "c": 6.771, "beta": 90.21}, "sites": [["Zr", "2a", 0, 0, 0], ["Ti", "2c", 0, 0, 0.5], ["I", "4i", 0.323, 0, 0.2469], ["I", "8j", 0.1597, 0.1617, 0.751]], "relaxed_in": "r²SCAN+U+rVV10 (U = 1.4 eV on Ti)", "starting_structure": "a calculated one from the Open Quantum Materials Database"}, "ground_state": {"method": "r²SCAN+U+rVV10", "program": "dft", "energy_above_hull_meV_per_atom": 0, "magnetic_order": "antiferromagnetic"}, "notes_on_the_results": {"notes": ["They are fitted to E = −Σ J e·e over pairs of unit vectors, so a positive J favours parallel spins. There are 3 couplings, out to 7.2 Å, which take in those of longer bonds. Of the couplings, 2 are too small to tell from none, and taken as none. The fit misses the energies by 0.64 meV per spin, where those energies span 53 meV per spin. So large a misfit could hide weak couplings that matter, so the results are rough.", "All of one atom's couplings add up to: Ti +52.4 meV. In such a sum each counts as positive where it favours this order. In the model, parallel spins lie 52 meV per spin above this order, with the structure held.", "In the model this order is stable against every small turn, so no spiral, canting or other order lies lower.", "In a classical Monte Carlo (UppASD) it orders at 7.0 K, against 203 K in mean field. Its couplings of over a twentieth of the strongest join the spins only into chains. The Monte Carlo's figure then rests on what little holds the order together, and on the shape of the sample that was simulated, so it isn't given as a value. Whether and where the real crystal orders would also depend on quantum fluctuations and on the anisotropy, which is left out.", "The magnons are from linear spin-wave theory without anisotropy. The long waves' speed in the slowest direction couldn't be settled.", "The remaining notes are on the crystal's structure and ground state.", "The crystal's structure is within 0.1 Å of space group P-31m.", "The crystal's relaxation began in space group P-31m with 8 atoms in the primitive cell, and didn't keep that symmetry."]}, "run_times": {"this_property": ["r²SCAN+U+rVV10 single point, 2 runs (16 atoms, 16 k-points, spin-polarised): 51 to 55 s each on 4 vCPUs (Intel Xeon).", "r²SCAN+U+rVV10 single point, 8 runs (32 atoms, spin-polarised): from 29 s (8 k-points) to 57 s (12 k-points) on 16 vCPUs (Intel Xeon), summing to 5.4 min.", "UppASD, classical Heisenberg Monte Carlo temperature scan with the model's ground state and spin waves (2 spins and 2 couplings per cell, supercells of some thousands of spins): 23 s on 16 vCPUs (AMD EPYC).", "Together these used 1.7 vCPU-hours."]}}